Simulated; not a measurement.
{"formula": "Tl3BrF2", "space_group": "P2_1/m", "property": "effective masses", "method": {"name": "r²SCAN+rVV10 without spin–orbit coupling or phonons, as the bare bands' conductivity masses, averaged over each edge's carriers at 300 K", "program": "The DFT code and BoltzTraP2 26.3.1", "known_error": "Without spin–orbit coupling, masses in compounds of Tl, Pb, Bi, Po or At can be far off, and in our tests on two lead chalcogenides were about four times the measured ones or more."}, "notes": ["A carrier's mass is the harmonic mean over directions.", "The distance to the next band is the least at one k-point, among the states within 0.1 eV of the edge.", "Spin–orbit coupling on its heavy atoms can change the masses markedly.", "Coordinates of k are in the reciprocal axes of the conventional cell.", "The remaining notes are on the crystal's structure and ground state.", "Without spin–orbit coupling, the gap in r²SCAN+rVV10 of a halide of Tl or Pb is typically about 10% too narrow.", "With spin–orbit coupling a gap in r²SCAN+rVV10 is usually too narrow, so it needn't be nearer the real one than the gap without."], "structure": {"cell": {"a": 6.97, "b": 6.13, "c": 7.405, "beta": 102.95}, "sites": [["Tl", "2e", 0.1098, 0.25, 0.4594], ["Tl", "2e", 0.1891, 0.25, 0.9551], ["Tl", "2e", 0.6141, 0.25, 0.7592], ["Br", "2e", 0.6291, 0.25, 0.3393], ["F", "4f", 0.0923, 0.5001, 0.2009]], "relaxed_in": "r²SCAN+rVV10", "starting_structure": "a calculated one from the Alexandria database"}, "values": {"electron_mass_mₑ": 0.68, "electron_masses_by_direction_mₑ": {"along b": 0.5, "at 9° from the normal to the ab plane": 0.51, "at 9° from a": 2.4}, "electron_density_of_states_mass_mₑ": 1.9, "effective_density_of_conduction_states_at_300_K_per_cm3": 6.4e+19, "conduction_bottom_at": "near k = (0.44, 0.35, −0.46)", "distance_to_the_next_conduction_band_eV": 0.09, "hole_mass_mₑ": 1.5, "hole_masses_by_direction_mₑ": {"at 18° from the normal to the ab plane": 1.1, "along b": 1.7, "at 18° from a": 2.3}, "hole_density_of_states_mass_mₑ": 3.2, "effective_density_of_valence_states_at_300_K_per_cm3": 1.5e+20, "valence_top_at": "near k = (0.27, 0, −0.14)", "distance_to_the_next_valence_band_eV": 0.0}, "ground_state": {"method": "r²SCAN+rVV10", "program": "dft", "energy_above_hull_meV_per_atom": 22, "magnetic_order": "none"}, "run_times": {"this_property": ["r²SCAN+rVV10 single point with band energies, 6 runs (12 atoms, 36 k-points): from 7 s (bands at 256 k-points) to 22 s (bands at 270 k-points) on 16 vCPUs, summing to 79 s.", "r²SCAN+rVV10 single point with band energies (12 atoms, 36 k-points, bands at 2 k-points): 12 s on 4 vCPUs (Intel Xeon).", "BoltzTraP2, band interpolation and Boltzmann transport (12 atoms, 5 bands, 768 irreducible k-points): 27 s on 4 vCPUs (AMD EPYC).", "Together these used 24 vCPU-minutes."]}}